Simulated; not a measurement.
{"material": "amorphous Zr₇₅N₂₅", "family": "amorphous metals", "design": {"base": "Zr", "second": "N", "second_percent": 25, "third": null, "third_percent": 0, "fourth": null, "fourth_percent": 0}, "nominal_atomic_percent": {"N": 25.0, "Zr": 75.0}, "method": "One cell of this glass, which learned potentials quenched from the melt and DFT then relaxed. One cell's values scatter about the glass's. Where there is nitrogen, springs keep its atoms from pairing while a cell is hot, so a real melt might lose that nitrogen as gas. So fast a quench leaves more disorder than a real glass has, and the composition may really crystallise or unmix. VASP then calculated the cells in r²SCAN at one k-point, without spin. A cell counts as relaxed if no force is over 0.15 eV/Å. For the moduli, our DFT code relaxed the atoms of this cell further, to a tolerance of 0.01 eV/Å, in r²SCAN at one k-point, at VASP's volume and with spin treated as in VASP. No atom moved by more than 0.02 Å. Our DFT code then relaxed the atoms again under each of six strains, at ±1%. A cell gives no moduli if an atom then moves by over 0.15 Å. One k-point is coarse for a metal, so a finer mesh could move the moduli either way. The moduli are Voigt's averages, an upper bound. Neighbours are counted within the mean of their solid-angle shells (but within 0.4 Å of the sum of their covalent radii for a pair with N), and their means are over the atoms. The mean bond length averages each kind of bond's median. The formation energy is from the elements' crystals and molecules, whose runs had their own cutoff and k-meshes, with no correction.", "check_against_measurements": {"summary": "Against measurements on amorphous metals, this method's mean error, and its root-mean-square error in a change, were: density 3% high and 9% (31 cases); Young's modulus 9% low and 17% (58 cases, and 2 with no value). Over amorphous materials of all sorts, they were 1% high and 2% for 50 bond lengths, and 1% high and 13% for 53 coordination numbers. No formation energy or thermal conductivity was compared. Magnetisations were compared almost only for alloys rich in Fe, Co and Ni. The spins start parallel, so a dilute alloy can keep a moment here and really be no ferromagnet, as Co₄₅Y₅₅ did, with 0.12 T. Moduli for which DFT relaxed the atoms under strain, as here, weren't compared with measurements. In those that were, a learned potential proposed how the atoms shift, which relaxes them less fully, and so gives stiffer values. So this record's method is probably further below measured moduli, on average, than that comparison shows.", "properties": {"density": {"bar": "missed, with an error in a change of 9%, against a bar of 5.5% and 80% for predicting no change", "least_change_taken_as_resolved": "10%"}, "Young's modulus": {"bar": "unchecked", "least_change_taken_as_resolved": "22%"}}}, "atoms_in_the_cell": {"N": 26, "Zr": 77}, "density_g_per_cm3": 6.491, "youngs_modulus_gpa": 124.201, "mean_coordination": 11.107, "mean_bond_length_angstrom": 2.963, "formation_energy_ev_per_atom": -0.829, "bulk_modulus_gpa": 119.023, "shear_modulus_gpa": 46.83, "failures": [], "structure_from_the_learned_potential": {"cubic_cell_side_angstrom": 12.359, "positions_angstrom": {"N": [[6.34, 3.564, 5.424], [4.914, 3.553, 12.228], [9.685, 6.098, 7.021], [6.02, 6.251, 8.95], [1.747, 0.99, 6.041], [2.816, 7.145, 11.539], [11.769, 2.248, 12.235], [3.213, 0.952, 11.832], [4.894, 7.235, 5.324], [11.731, 7.525, 9.178], [8.717, 2.41, 11.28], [2.548, 2.463, 3.191], [11.061, 1.477, 3.004], [9.217, 9.096, 9.796], [12.043, 6.929, 0.175], [5.456, 2.2, 8.214], [2.316, 1.954, 9.211], [6.85, 11.805, 7.039], [2.155, 6.172, 8.529], [0.256, 8.114, 2.787], [2.951, 10.737, 4.667], [10.744, 0.752, 8.227], [9.959, 5.375, 4.178], [3.525, 5.886, 1.472], [2.671, 5.045, 4.486], [4.604, 9.748, 0.223]], "Zr": [[1.228, 10.041, 3.358], [1.9, 11.909, 0.76], [3.91, 10.11, 2.481], [4.283, 3.479, 4.364], [11.024, 11.695, 2.432], [3.786, 2.139, 1.293], [6.322, 5.638, 4.731], [9.147, 9.943, 11.896], [8.007, 10.786, 5.363], [0.349, 9.792, 9.58], [3.399, 1.717, 7.327], [2.956, 0.542, 4.192], [10.884, 2.571, 6.888], [0.976, 6.818, 10.494], [10.81, 11.385, 6.53], [5.553, 4.298, 7.525], [9.921, 2.107, 0.991], [10.968, 5.205, 8.959], [6.827, 2.464, 0.133], [10.586, 2.124, 10.165], [11.897, 4.638, 0.063], [6.011, 5.028, 10.832], [5.964, 12.205, 3.214], [8.628, 4.784, 2.471], [1.673, 11.112, 6.46], [1.601, 4.136, 8.693], [3.883, 6.637, 3.452], [3.141, 4.874, 11.937], [11.133, 3.562, 3.697], [3.963, 6.824, 9.564], [12.281, 0.747, 4.808], [10.385, 11.249, 9.444], [0.591, 1.864, 1.95], [6.597, 9.751, 1.117], [10.45, 7.429, 11.061], [5.471, 9.806, 10.442], [1.63, 7.156, 1.219], [1.468, 3.259, 5.317], [3.259, 5.837, 6.48], [1.378, 2.214, 11.282], [11.027, 6.621, 2.445], [0.916, 7.595, 7.471], [7.494, 2.731, 9.289], [11.941, 9.186, 0.75], [7.699, 10.17, 8.417], [11.403, 5.668, 5.86], [9.251, 1.104, 4.287], [8.878, 7.121, 5.054], [3.291, 8.729, 5.46], [11.718, 12.215, 11.852], [5.693, 0.092, 8.833], [2.663, 9.39, 11.563], [4.964, 11.036, 6.02], [6.19, 8.698, 4.045], [6.279, 1.504, 6.135], [10.055, 8.148, 7.968], [8.597, 4.076, 5.77], [4.93, 12.014, 12.272], [4.657, 7.522, 0.364], [3.372, 9.587, 8.378], [8.031, 0.219, 10.953], [8.647, 0.596, 7.688], [0.543, 0.992, 8.129], [4.318, 2.415, 10.31], [1.185, 6.762, 4.307], [9.102, 9.327, 2.718], [2.03, 4.45, 2.42], [7.83, 7.135, 1.027], [7.396, 7.763, 10.262], [5.478, 4.806, 1.647], [8.125, 12.148, 1.622], [8.881, 4.641, 11.449], [8.052, 5.666, 8.369], [6.965, 2.689, 3.347], [5.908, 7.714, 7.217], [11.37, 8.897, 4.652], [2.711, 12.131, 9.953]]}}, "structure_relaxed_by_dft": {"cubic_cell_side_angstrom": 12.364, "positions_angstrom": {"N": [[6.328, 3.519, 5.418], [4.918, 3.559, 12.237], [9.622, 6.167, 6.967], [6.021, 6.259, 8.965], [1.779, 0.978, 6.089], [2.817, 7.158, 11.563], [11.785, 2.279, 12.197], [3.262, 0.932, 11.837], [4.889, 7.222, 5.327], [11.747, 7.611, 9.171], [8.761, 2.47, 11.268], [2.513, 2.445, 3.26], [11.058, 1.486, 2.99], [9.233, 9.145, 9.776], [12.026, 6.913, 0.173], [5.453, 2.183, 8.229], [2.311, 1.937, 9.258], [6.86, 11.785, 7.05], [2.138, 6.191, 8.551], [0.26, 8.092, 2.755], [2.938, 10.736, 4.667], [10.733, 0.791, 8.219], [9.926, 5.388, 4.143], [3.523, 5.887, 1.471], [2.68, 5.038, 4.502], [4.625, 9.735, 0.192]], "Zr": [[1.267, 9.991, 3.296], [1.899, 11.951, 0.74], [3.94, 10.106, 2.503], [4.262, 3.462, 4.404], [11.121, 11.732, 2.414], [3.816, 2.102, 1.338], [6.291, 5.619, 4.745], [9.152, 9.927, 11.883], [8.018, 10.829, 5.353], [0.348, 9.821, 9.601], [3.406, 1.656, 7.39], [3.011, 0.545, 4.25], [10.872, 2.554, 6.799], [0.996, 6.848, 10.497], [10.811, 11.412, 6.493], [5.513, 4.302, 7.55], [9.935, 2.138, 0.948], [10.997, 5.279, 8.944], [6.841, 2.484, 0.061], [10.596, 2.186, 10.155], [11.964, 4.655, 12.338], [6.036, 5.04, 10.833], [5.993, 12.169, 3.26], [8.586, 4.829, 2.53], [1.622, 11.072, 6.442], [1.603, 4.13, 8.794], [3.865, 6.7, 3.433], [3.127, 4.851, 11.958], [11.106, 3.559, 3.747], [3.959, 6.792, 9.596], [12.321, 0.794, 4.814], [10.394, 11.282, 9.439], [0.598, 1.888, 1.949], [6.595, 9.706, 1.121], [10.508, 7.451, 11.045], [5.425, 9.755, 10.386], [1.633, 7.143, 1.211], [1.458, 3.282, 5.438], [3.254, 5.87, 6.483], [1.416, 2.136, 11.327], [11.017, 6.607, 2.438], [0.867, 7.548, 7.465], [7.463, 2.764, 9.289], [11.862, 9.154, 0.795], [7.712, 10.141, 8.415], [11.365, 5.716, 5.841], [9.281, 1.113, 4.297], [8.849, 7.15, 5.031], [3.298, 8.732, 5.463], [11.713, 12.232, 11.836], [5.721, 0.095, 8.857], [2.635, 9.382, 11.629], [4.971, 11.014, 6.078], [6.21, 8.672, 4.072], [6.257, 1.477, 6.109], [10.054, 8.185, 7.934], [8.543, 4.05, 5.772], [4.957, 12.0, 12.274], [4.687, 7.514, 0.347], [3.326, 9.551, 8.384], [8.118, 0.263, 10.997], [8.635, 0.601, 7.715], [0.529, 0.999, 8.11], [4.336, 2.401, 10.345], [1.182, 6.759, 4.288], [9.135, 9.421, 2.707], [2.046, 4.444, 2.452], [7.897, 7.166, 0.995], [7.441, 7.735, 10.288], [5.425, 4.746, 1.684], [8.172, 12.169, 1.54], [8.873, 4.687, 11.454], [8.045, 5.692, 8.342], [6.931, 2.633, 3.309], [5.866, 7.685, 7.255], [11.393, 8.872, 4.638], [2.744, 12.1, 9.951]]}}, "run_times": ["tight r²SCAN relaxation in our DFT code, 4 runs (97 to 103 atoms): 31 to 96 s each on 16 vCPUs (AMD EPYC, Intel Xeon).", "r²SCAN relaxations in our DFT code at a strain of each sign, 19 runs (97 to 103 atoms): 55 to 188 s each on 16 vCPUs (AMD EPYC, Intel Xeon)."]}